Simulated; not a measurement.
{"material": "amorphous As₂₆In₁₂Te₆₂", "nominal_atomic_percent": {"As": 26.0, "In": 12.0, "Te": 62.0}, "how_its_cells_were_made": "A learned potential (a NEP) cooled 6 melts of about 100 atoms (starting temperature 1200 K) at 0.7 K/ps, under 0.3 GPa, and another, PET-MAD, annealed them. VASP, in r²SCAN+rVV10 without spin, then relaxed each glass's atoms and volume at 0 K. The melts were cooled under a load, which was chosen to bring six trial glasses near their measured densities. So fast a quench leaves more disorder than a real glass has, and the composition may really crystallise or unmix.", "cell": "Number 4 of 6. One cell's values scatter about the glass's.", "atoms_in_the_cell": {"As": 26, "In": 12, "Te": 62}, "structure": {"method": "A learned potential's quench, last relaxed in r²SCAN+rVV10 by our DFT code.", "cubic_cell_side_angstrom": 14.911, "positions_angstrom": {"As": [[6.9, 0.9, 11.3], [7.96, 12.68, 6.4], [0.25, 12.0, 5.09], [14.08, 10.52, 12.31], [13.13, 12.15, 6.54], [10.93, 11.32, 11.2], [14.0, 2.78, 6.1], [13.7, 4.18, 4.1], [9.41, 0.8, 7.89], [10.05, 1.51, 5.61], [13.68, 10.53, 8.39], [6.96, 10.98, 12.97], [0.48, 14.34, 4.16], [4.61, 12.28, 6.91], [4.99, 7.89, 2.49], [10.18, 13.33, 7.54], [13.41, 0.51, 5.3], [1.57, 10.37, 12.89], [12.56, 1.82, 10.31], [8.32, 5.7, 1.79], [3.8, 10.05, 6.17], [9.07, 6.04, 9.04], [4.64, 9.18, 8.35], [8.43, 3.32, 5.33], [12.9, 8.74, 14.51], [4.46, 13.79, 4.9]], "In": [[3.78, 2.97, 12.68], [2.51, 4.99, 4.44], [11.45, 8.37, 3.27], [9.78, 1.26, 14.32], [6.04, 6.34, 6.32], [3.81, 12.88, 10.9], [6.12, 1.99, 0.7], [8.01, 4.84, 12.86], [4.31, 9.73, 0.58], [1.01, 7.73, 1.73], [0.71, 4.18, 9.32], [10.99, 12.33, 0.58]], "Te": [[6.54, 12.4, 10.72], [10.0, 13.55, 10.14], [0.25, 1.6, 10.13], [1.9, 7.76, 4.36], [5.35, 12.37, 1.25], [5.32, 0.33, 13.41], [8.62, 2.12, 1.8], [2.64, 6.11, 0.23], [5.39, 4.72, 4.03], [8.27, 13.88, 4.03], [13.3, 6.81, 1.41], [3.32, 12.14, 3.21], [11.15, 9.99, 8.96], [7.1, 10.12, 8.92], [2.63, 4.01, 7.17], [12.76, 14.85, 12.34], [0.57, 5.35, 13.44], [9.06, 2.44, 11.76], [5.8, 9.02, 4.79], [11.97, 7.49, 12.4], [9.99, 10.55, 4.69], [14.65, 6.74, 6.61], [7.07, 6.31, 10.69], [0.95, 3.22, 2.98], [8.96, 13.51, 14.08], [2.72, 0.04, 0.56], [13.79, 11.38, 2.93], [3.84, 6.45, 8.09], [11.86, 2.89, 2.76], [13.24, 5.57, 8.85], [2.7, 10.42, 9.62], [11.6, 3.27, 7.06], [10.0, 5.66, 14.65], [7.35, 8.18, 1.38], [7.79, 11.37, 2.79], [6.04, 2.2, 5.51], [14.25, 8.25, 10.95], [6.91, 14.86, 7.55], [13.57, 12.84, 14.69], [12.91, 0.35, 1.84], [11.39, 12.86, 3.48], [7.7, 4.08, 7.8], [4.08, 1.48, 2.53], [2.16, 12.81, 7.77], [13.8, 14.42, 7.72], [12.72, 8.55, 5.86], [9.01, 9.6, 12.02], [2.34, 0.23, 5.88], [14.36, 12.27, 10.3], [5.14, 9.09, 12.87], [10.6, 9.47, 0.67], [5.64, 4.5, 14.33], [5.2, 2.59, 10.2], [12.32, 3.87, 11.89], [2.38, 5.45, 11.32], [1.51, 2.12, 14.14], [1.91, 12.98, 12.89], [9.9, 6.08, 3.82], [8.32, 7.84, 7.25], [3.56, 0.36, 9.34], [1.47, 10.39, 0.69], [12.53, 2.03, 14.3]]}}, "density": {"method": "The volume that VASP's r²SCAN+rVV10 gave after the learned potential's quench.", "known_error": "It was about 4% under the measured density in 32 chalcogenide glasses and films.", "g_per_cm3": 5.63}, "thermal_conductivity": {"method": "Calculated by the harmonic theory of Allen and Feldman, in r²SCAN+rVV10 without spin, by our plane-wave PAW DFT code. That relaxed the cell's atoms again at its volume, to 0.003 eV/Å, and found its force constants by perturbation theory, at 300 eV and Γ. They were interpolated to 4×4×4 wavevectors. The long-ranged forces of the Born charges are left out in this cell, where the filled and empty levels at that k-point, which may be a defect's, lie within 0.5 eV, and the levels there are smeared by 0.05 eV. A mode's diffusivity sums its couplings to the others by the heat flux, and we gave that sum's delta function a Gaussian's standard deviation of 0.3 meV, which is four spacings of the lower half of the modes. The modes have Bose–Einstein statistics, and the structure is frozen at every temperature. Anharmonicity, the long free paths of sound waves, any electrons' heat and a film's interfaces are left out.", "known_error": "It usually reads low, and it failed its check on changes. For about 35 chalcogenide glasses and films at room temperature, it gave a median of about 0.75 of the measured value, and 0.6 to 1.15 for eight in ten. Most bulk selenides read about 0.7, as did Ge₂Sb₂Te₅, the best-measured film, while one laboratory's films and two Te-rich glasses mostly read high. It followed the changes among bulk Ge–Ga–Se glasses, but among like tellurides it did worse than assuming none. Other temperatures are unchecked, and many such glasses soften or crystallise below 600 K.", "at_300_k_w_per_m_k": 0.133, "along_x_y_and_z_at_300_k_w_per_m_k": [0.133, 0.124, 0.142], "by_temperature_w_per_m_k": {"100 K": 0.126, "150 K": 0.13, "200 K": 0.132, "250 K": 0.133, "300 K": 0.133, "400 K": 0.133, "500 K": 0.134, "600 K": 0.134}}, "run_times": ["r²SCAN+rVV10 relaxation, perturbation theory and Allen–Feldman sums in our DFT code (100 atoms): 2,933 s on 16 vCPUs (AMD EPYC)."]}